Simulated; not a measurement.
{"series": "The Pt–Si system", "what_changes": "the share of Si, and with it the structure", "about": "These values are gathered from the members' own records, and the series may have further members that aren't given here. A pair of members is compared in the methods that have both. The methods disagree on it if two put it in opposite orders, each by more than any stated margin, and it's otherwise too close to tell if one is within that margin. Signs are counted likewise. A percentage is null where the mean size is within the margin. Agreement between methods doesn't show that they're right.", "quantities": [{"quantity": "the mean ρλ at 295 K, in 1e-16 Ω m²", "methods_and_checks": ["Plane-wave PAW DFT in our DFT code, on perfect crystals, each at its functional's own 0 K lattice."], "members": [{"member": "Cu (fcc), as the reference", "r²SCAN": 6.57, "PBEsol": 6.52, "RPBE": 6.92, "r²SCAN with spin–orbit coupling": 6.58, "LAK": 6.59, "TASK": 6.57, "HSE06": 6.58, "r²SCAN in VASP": 6.57}, {"member": "Pt (fcc)"}, {"member": "Pt2Si (space group I4/mmm)", "r²SCAN": 10.8, "PBEsol": 10.8, "RPBE": 11.1, "r²SCAN with spin–orbit coupling": 11.5, "LAK": 10.9, "TASK": 10.8, "HSE06": 11.0}, {"member": "PtSi (MnP type)", "note": "In r²SCAN, PBEsol, RPBE and r²SCAN with spin–orbit coupling the program warned that its phonons hadn't converged with their meshes. Its lattice has imaginary harmonic phonons at 295 K in r²SCAN, PBEsol, RPBE and r²SCAN with spin–orbit coupling, of up to 3.8i meV. Whether the real crystal keeps this structure wasn't calculated.", "r²SCAN": 16.9, "PBEsol": 17.2, "RPBE": 17.3, "r²SCAN with spin–orbit coupling": 17.3, "LAK": 16.9, "TASK": 16.4, "HSE06": 16.9}]}, {"quantity": "the bulk's mean phonon-limited resistivity at 295 K, in µΩ cm", "methods_and_checks": [{"for": ["Cu (fcc), as the reference", "Pt (fcc)"], "about": "Plane-wave PAW DFT in our DFT code, on perfect crystals, each at its functional's own 0 K lattice. The linearised Boltzmann equation was solved with harmonic phonons and their couplings from density-functional perturbation theory. It leaves out thermal expansion, anharmonicity, defects, and scattering by other electrons or by spins. A mean resistivity is that of the mean conductivity. A mean free path is the Fermi surface's ρλ over the resistivity, unless it's weighted by the current. This method passed its lab check on elemental metals. At room temperature the main method differed from the measured phonon-limited resistivities of 7 nonmagnetic cubic metals by 8% on average (6 too low), and gave no value for one hexagonal one. In the one magnet, whose scattering by spins it leaves out, it was 55% too low. It differed from less certain values for Ru by 13% on average (all too low)."}, {"for": ["Pt2Si (space group I4/mmm)", "PtSi (MnP type)"], "about": "Plane-wave PAW DFT in our DFT code, on perfect crystals, each at its functional's own 0 K lattice. The linearised Boltzmann equation was solved with harmonic phonons and their couplings from density-functional perturbation theory. It leaves out thermal expansion, anharmonicity, defects, and scattering by other electrons or by spins. A mean resistivity is that of the mean conductivity. A mean free path is the Fermi surface's ρλ over the resistivity, unless it's weighted by the current. This method missed its lab check. At room temperature the main method differed from the measured phonon-limited resistivities of 10 compounds by a factor of 1.6 on average (7 too low). Studies of one compound can differ by 70%. It differed from 16 less certain values, most of which include defects' resistance, by a factor of 1.9 on average (15 too low)."}], "members": [{"member": "Cu (fcc), as the reference", "r²SCAN": 1.66, "PBEsol": 1.62, "RPBE": 1.87}, {"member": "Pt (fcc)"}, {"member": "Pt2Si (space group I4/mmm)", "r²SCAN": 4.11, "PBEsol": 4.11, "RPBE": 4.63, "r²SCAN with spin–orbit coupling": 5.16}, {"member": "PtSi (MnP type)", "note": "In r²SCAN, PBEsol, RPBE and r²SCAN with spin–orbit coupling the program warned that its phonons hadn't converged with their meshes. Its lattice has imaginary harmonic phonons at 295 K in r²SCAN, PBEsol, RPBE and r²SCAN with spin–orbit coupling, of up to 3.8i meV. Whether the real crystal keeps this structure wasn't calculated."}]}, {"quantity": "the mean resistivity of a 10 nm square line with diffuse walls at 295 K, in µΩ cm", "methods_and_checks": ["Plane-wave PAW DFT in our DFT code, on perfect crystals, each at its functional's own 0 K lattice. Each film or square line is a flawless single crystal at 295 K, with the bulk's bands, and with walls that are assumed to scatter every electron diffusely. Grain boundaries, liners, surface states and confinement are left out, so the narrowest widths only show that model's limit. It's solved in the relaxation-time approximation, in which each state takes the transport time of the nearest patch of the Fermi surface in the bulk's full Boltzmann solution for scattering by phonons. A mean is over 192 evenly spread orientations, as for long grains in series. This model passed its lab check on elemental metals' films. With diffuse faces the main method differed from 16 measured rises in resistivity of thin single-crystal films, of 6 elemental metals and nearly all from one laboratory, by 39% on average (12 too low), where our limit for passing is 50%, and gave about half of the one magnet's. It differed from 12 less certain values by a factor of 1.5 on average. An earlier study of this model missed a stricter limit on more films. Lines are unchecked. No compound has a firm check."], "members": [{"member": "Cu (fcc), as the reference", "r²SCAN": 8.12, "PBEsol": 8.03, "RPBE": 8.68}, {"member": "Pt (fcc)"}, {"member": "Pt2Si (space group I4/mmm)", "r²SCAN": 19.0, "PBEsol": 19.1, "RPBE": 19.8, "r²SCAN with spin–orbit coupling": 20.7}]}]}